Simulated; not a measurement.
{"formula": "KLi2MnBr6", "space_group": "P-1", "property": "magnetic ground state among collinear orders", "method": {"name": "r²SCAN+U+rVV10 (U = 1.7 eV on Mn)", "program": "dft", "known_error": "On oxides and halides with a U in our tests, it told rightly whether a magnet has a net moment or is an antiferromagnet in 158 of 184, missed measured ordered moments by 0.3 μB on average, and gave an order to 10 of 11 that really have none. Its competing phases and elements may have used any of our builds. Put on one zero, their energies agreed within 0.13 meV per atom in nine of ten, but about one magnetic run in fifty ended in another state."}, "notes": ["The moments are spins alone, and a site's is that within a sphere whose radius is about 0.4 of its atom's shortest bond.", "A label such as Br1 counts that element's sites, in the structure's order.", "In our tests on five chlorides and bromides, the gap in r²SCAN with a U was up to 1.5 eV too narrow."], "caution": "Some of these results are doubtful; see the notes after them.", "structure": {"cell": {"a": 6.522, "b": 6.56, "c": 8.433, "alpha": 69.91, "beta": 66.49, "gamma": 63.19}, "sites": [["K", "1a", 0, 0, 0], ["Li", "2i", 0.1501, 0.1677, 0.4902], ["Mn", "1h", 0.5, 0.5, 0.5], ["Br", "2i", 0.1143, 0.4448, 0.6946], ["Br", "2i", 0.2515, 0.8873, 0.2948], ["Br", "2i", 0.4466, 0.7501, 0.6897]], "relaxed_in": "r²SCAN+U+rVV10 (U = 1.7 eV on Mn)", "starting_structure": "a calculated one from the Alexandria database"}, "values": {"magnetic_order": "antiferromagnetic", "kind_of_order_is_decided_in_this_method": false, "net_moment_μB_per_formula_unit": 0.0, "site_moments_μB": {"Mn": [4.02, -4.02], "Br1": [0.06, -0.06], "Br2": [0.04, -0.04], "Br3": [0.07, -0.07]}, "list_of_orders": [{"order": "the ground state's order (spins opposed in none of the Mn–Mn pairs at 6.52 Å, all at 6.56 Å and none at 8.35 Å)", "energy_meV_per_magnetic_atom": -0.3}, {"order": "spins opposed in none of the Mn–Mn pairs at 6.52 Å, all at 6.56 Å and all at 8.35 Å", "energy_meV_per_magnetic_atom": -0.2}, {"order": "spins opposed in all of the Mn–Mn pairs at 6.52 Å, none at 6.56 Å and none at 8.35 Å", "energy_meV_per_magnetic_atom": 0.0}, {"order": "parallel spins", "energy_meV_per_magnetic_atom": 0}]}, "ground_state": {"method": "r²SCAN+U+rVV10", "program": "dft", "energy_above_hull_meV_per_atom": 61}, "notes_on_the_results": {"notes": ["By their coarse meshes of k-points, the list's energies can be several meV off.", "The lowest orders that were compared lie within 1 meV per magnetic atom of each other, so in this method the crystal would order only below about 10 K, if at all, unless other pairs of spins couple more strongly.", "The magnetic order is undecided, since the lowest states are too close to rank with confidence. One of them has a net moment of 4.0 μB per formula unit, and the values are for another. Spins are parallel out to 6.52 Å, and opposed in all of the Mn–Mn pairs at 6.56 Å and in all at 6.85 Å. The spins form alternating (010) layers, 5.7 Å apart. With its spins parallel, the net moment is 4.00 μB per formula unit, which counts the spin outside the spheres too.", "This is the lowest state found from nine collinear starts. The list's distances and energies, per Mn, are from rougher runs with fewer k-points, on the structure relaxed from parallel spins. With the full k-points, and relaxed only where that promised a gain, this state lies 0.3 meV per Mn below parallel spins. Relaxing this order promised next to no gain, so its structure is the one to which the parallel start relaxed. The gap depends on the order: in r²SCAN+U+rVV10 and on the same k-points, another state, with a net moment of 4.0 μB per formula unit, has a gap that is 0.13 eV narrower. In the rougher runs, an opposed order at 0.0 meV per Mn has a gap in r²SCAN+U+rVV10 that is 0.18 eV wider than parallel spins'. The list leaves out further states, from 0.0 up.", "The electrons with a U may settle in several states, and this is the lowest that a search found in this cell."]}}